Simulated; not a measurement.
{"formula": "Y2PdSb2", "space_group": "P6_3mc", "property": "Bader charges", "method": {"name": "r²SCAN+rVV10, with Bader's analysis of the density", "program": "our DFT code", "known_error": "In our tests on over 100 crystals, our DFT code's and VASP's mean charges of an element differed by 0.01 e in the median, and by about 0.3 e at most, in perchlorates, where our DFT code's match a calculation with all the electrons."}, "notes": ["Sites are numbered by element in the order of the structure's list, and are given only where an element's atoms differ by 0.05 e or more.", "A Bader charge is not an oxidation state: in a salt it's usually smaller, and in an alloy it also counts how the atoms share the space.", "Our own script averages the atoms' charges, and gives any maximum of the density on a bond between two like atoms of a non-metal or metalloid to those atoms.", "Electrons between the atoms, as in an electride, count as an atom's unless the density has a maximum there.", "The values leave out spin–orbit coupling."], "values": {"mean_charges_e": {"Y": 1.73, "Pd": -0.94, "Sb": -1.26}, "charges_of_unlike_sites_e": {"Sb1": -1.59, "Sb2": -0.93}, "mean_basin_volumes_Å3": {"Y": 16.4, "Pd": 22.2, "Sb": 35.5}}, "structure": {"cell": {"a": 4.513, "c": 14.301}, "sites": [["Y", "2b", "1/3", "2/3", 0], ["Y", "2b", "1/3", "2/3", 0.264], ["Pd", "2a", 0, 0, 0.0955], ["Sb", "2a", 0, 0, 0.3877], ["Sb", "2b", "1/3", "2/3", 0.6442]], "relaxed_in": "r²SCAN+rVV10", "starting_structure": "a calculated one, made by putting other elements into a structure from the Materials Project or the Crystallography Open Database and relaxing it with the learned potential PET-OMat"}, "ground_state": {"method": "r²SCAN+rVV10", "program": "our DFT code", "energy_above_hull_meV_per_atom": 42, "magnetic_order": "none"}, "run_times": {"this_property": ["Our DFT code, r²SCAN+rVV10 single point with Bader charges (10 atoms, 484 k-points): 44 s on 4 vCPUs (AMD EPYC)."]}}